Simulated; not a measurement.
{"formula": "La3ScSe4", "space_group": "Cmmm", "property": "relaxed structure and formation energy", "method": {"name": "r²SCAN+rVV10", "program": "dft"}, "notes": ["A learned potential took the relaxation's first steps, and DFT finished it. No distortion of lower symmetry was looked for, except any that an order of spins or orbitals brings, so the crystal may be unstable against one.", "The hull is built from a list of measured and predicted phases of these elements, in the same method. Most of those were relaxed by a learned potential and then loosely by DFT, which in a few left the potential's cell as it was.", "In our tests the cohesive energies of 22 transition metals missed by 0.4 eV per atom on average, and a compound carries its elements' errors in proportion.", "The states at the Fermi level are averaged over about 0.1 eV.", "A label such as La1 counts that element's sites, in the structure's order.", "The formation energy is relative to double hcp La, hcp Sc (ferromagnetic in r²SCAN+rVV10, unlike the real metal; the moments lower that metal by about 40 meV per Sc atom) and trigonal Se.", "Our list of phases has no other structure of this formula, so none was compared."], "structure": {"cell": {"a": 8.457, "b": 11.862, "c": 4.17}, "sites": [["La", "2a", 0, 0, 0], ["La", "4f", 0.25, 0.25, 0.5], ["Sc", "2b", 0.5, 0, 0], ["Se", "4h", 0.2735, 0, 0.5], ["Se", "4i", 0, 0.2629, 0]], "relaxed_in": "r²SCAN+rVV10", "before_relaxation": {"source": "a calculated one from the Alexandria database", "space_group": "Cmmm", "cell": {"a": 8.502, "b": 11.921, "c": 4.178}, "sites": [["La", "2a", 0, 0, 0], ["La", "4f", 0.25, 0.25, 0.5], ["Sc", "2b", 0.5, 0, 0], ["Se", "4h", 0.2727, 0, 0.5], ["Se", "4i", 0, 0.262, 0]]}}, "values": {"formation_energy_eV_per_atom": -2.114, "energy_above_hull_meV_per_atom": 58, "cohesive_energy_eV_per_atom": 5.58, "band_gap_eV": 0.0, "states_at_fermi_level_per_eV_per_atom": 0.6, "unenhanced_sommerfeld_coefficient_mJ_per_K2_per_mol_of_atoms": 1.41, "density_g_per_cm3": 6.17, "volume_Å3_per_atom": 26.15, "magnetic_order": "none", "dimensions_of_bonding": 3, "is_polar": false, "nearest_neighbours_Å": {"Sc–Se": 2.81, "La–Se": 2.97}, "neighbours": {"La1": "6 Se (4 at 3.11 and 2 at 3.12 Å) [LaSe₆ octahedron, angles 84 to 96°]", "La2": "6 Se at 2.97 Å [LaSe₆ octahedron, angles 84 to 96°]", "Sc": "6 Se (2 at 2.81 and 4 at 2.83 Å) [ScSe₆ octahedron, angles 85 to 95°]", "Se1": "2 Sc at 2.83 Å and 4 La (2 at 2.97 and 2 at 3.11 Å)", "Se2": "1 Sc at 2.81 Å and 5 La (4 at 2.97 and 1 at 3.12 Å)"}, "lowest_mixture_of_other_formulas": [{"formula": "LaSe", "space_group": "Fm-3m", "share_of_atoms": 0.75, "formation_energy_eV_per_atom": -2.274, "structure_is_from": "the Materials Project"}, {"formula": "ScSe", "space_group": "P6_3/mmc", "share_of_atoms": 0.25, "formation_energy_eV_per_atom": -1.866, "structure_is_by_analogy": true}], "energy_above_that_mixture_meV_per_atom": 58}, "notes_on_the_results": {"notes": ["Through its 6 Se, La1 shares edges with 10 La and 2 Sc, and corners with 6 Sc. Through its 6 Se, La2 shares edges with 8 La and 4 Sc, and corners with 6 La (La–Se–La 172 to 174°). Through its 6 Se, Sc shares edges with 10 La and 2 Sc, and corners with 6 La.", "The ScSe in the mixture lies 33 meV per atom below a measured form, which is in space group Fm-3m (COD 1537916).", "No lower state came from starting with parallel or opposed spins."], "on_the_method": {"known_error": "On compounds with a large volume per atom in our tests, it missed measured formation enthalpies by 0.06 eV per atom and volumes by 1.7% on average. Its competing phases and elements may have used any of our builds. Put on one zero, their energies agreed within 0.13 meV per atom in nine of ten, but about one magnetic run in fifty ended in another state."}}, "run_times": {"relaxation_and_ground_state": ["The learned potential PET-MAD, first guess at the structure, which DFT may not use (8 atoms): 13 s on 4 vCPUs (AMD EPYC).", "r²SCAN+rVV10 single point, 6 runs (8 atoms): from 10 s (54 k-points, spin-polarised) to 20 s (144 k-points, spin-polarised, light settings) on 4 vCPUs (AMD EPYC), summing to 95 s.", "r²SCAN+rVV10 single point, 5 runs: from 9 s (8 atoms, 432 k-points) to 16 s (16 atoms, 160 k-points, spin-polarised, light settings) on 16 vCPUs (AMD EPYC), summing to 52 s.", "r²SCAN+rVV10 relaxation, 2 runs (8 atoms): 9 s (225 k-points, 5 steps) and 14 s (432 k-points, 4 steps) on 16 vCPUs (AMD EPYC).", "r²SCAN+rVV10 single point with band energies (8 atoms, 240 k-points, bands at 188 k-points): 15 s on 16 vCPUs (AMD EPYC).", "Together these used 31 vCPU-minutes."]}}